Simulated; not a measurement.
{"step": "RuCl4* → RuCl3* + Cl*", "face": "CsCl-type RuSi(110)", "about": "Part of a network of reactions for the thermal atomic layer deposition of RuSi on itself. The slab was cut from the crystal at rev-vdW-DF2's lattice (a = 2.931 Å), and is 6.3 Å thick, with its lowest 50% of atoms held and Ru and Si outermost. In rev-vdW-DF2 it had the lowest surface energy of 8 endings of 5 low-index faces that aren't polar, each in its smallest cell, at chemical potentials midway between those of the film's equilibria with its two neighbouring solids. In rev-vdW-DF2's tests of this slab with Cl, CO and an adatom, a finer k-mesh than the energies' moved an energy of adsorption by up to 0.03 eV (1.5%), a wider cell (where the site was the same) by 0.02 eV (1.1%), and more held layers by 0.04 eV (2.2%), where the percentages are of those energies' mean size. The film is taken to be this form of the crystal, though it may grow in another, or be amorphous.", "method": "Plane-wave PAW DFT in our DFT code. rev-vdW-DF2 made the structures and vibrations, from starts that learned potentials proposed, and r²SCAN+rVV10, optB88-vdW and RPBE are single points on those structures. optB88-vdW is close kin to rev-vdW-DF2, so their agreement shows little, and RPBE has no dispersion, so it binds large fragments too weakly. A star marks what is adsorbed. Each fragment is alone in its cell on a clean face, where a film that grows is crowded and rough. Energies are electronic, with no zero-point energy unless they say so. The slab is Ru32Si32, with its lowest 32 atoms held, in a cell of 0.97 nm² by 22.5 Å, with a dipole correction. Its k-mesh is 2×2 shifted for structures and 3×3 for energies, which are extrapolated from a Gaussian smearing of 0.2 eV. Each energy had a search for lower electronic states. rev-vdW-DF2's also tested for a magnet, and the other methods have spin only where it found one. Wavenumbers are with the slab held still, so by the reduced mass the stretch of a bond to one of its atoms is too low, by up to about half where that atom is much the lighter. Reactants and products are each at their lowest found, and apart, from runs that aren't among those timed here. For a metal complex that any cycle doses, a whole silane, H2, O2, O3 and N2O, that is only among the forms in which it lands from the gas. Free molecules and solids were relaxed in rev-vdW-DF2 too, in cells and meshes of their own, and each method has one cutoff for them and the slab. Atoms count as bonded within 1.22 times the sum of their covalent radii plus 0.1 Å, and hollows of different stacking aren't told apart.", "search": "The learned potential PET-MAD began 18 scans and 40 guesses with the bonds half made, and refined the lowest, which it also tried at 24 other places. Another learned potential climbed from 32 copies of the lowest tops. DFT tried 3 of the lowest paths, and a lower one may exist. Moves between sites and conformers are taken to be faster than the step. One calculator jumped between all these structures, which is the likely cause of any warning on its trajectory's energy.", "known_errors": ["Against 15 barriers of small molecules on Ru, Rh, Ir and NiAl, derived from measurements (three are those of functionals that match molecular beams, one of them RPBE), the mean absolute error was 0.41 eV (46% of the mean size) in rev-vdW-DF2, 0.50 (55%) in r²SCAN+rVV10, 0.35 (39%) in optB88-vdW and 0.16 (18%) in RPBE. On average rev-vdW-DF2 put the 7 from the gas 0.56 eV (77%) too low, the 5 splittings on the surface 0.29 eV (31%) too low and the 3 recombinations 0.28 eV (22%) too high. In rev-vdW-DF2, 29 differences between them of over 0.2 eV (0.87 on average) were 58% off, and 86% had the right sign. So rev-vdW-DF2 missed our pass mark (0.2 eV and 25%, with differences under 50% off and 85% right in sign). RPBE met it. Trends between faces are barely tested. No measured case had a halogen, a precursor or a large ligand, or was on Mo or a silicide.", "In all 26 whole reactions that were checked against tabulated enthalpies (of metal halides, carbonyls and RuO₄), all four methods put the way from the gaseous precursor to the film too far uphill, by a mean 1.6 to 1.9 eV a molecule (47% to 57% of the mean size). Their spread doesn't show this error, and how it's shared among the steps is unknown.", "A random 162 steps were searched again on PET-MAD alone, about three times as hard and from another seed. In rev-vdW-DF2 its top was over 0.1 eV lower (about 14% of a typical barrier) in 24, and that much higher in 11. Only 10 of the lower ones were converged saddles that lead to the products, and those were at most 0.5 eV lower.", "As a test of the program alone, VASP made r²SCAN+rVV10 single points on the same structures for 1099 steps of smaller fragments without spin. Its barriers differed from our DFT code's by a mean 0.004 eV (0.6% of their mean size), and by at most 0.03."], "outcome": "The top is a saddle that was converged on DFT's forces, with a negative curvature along its mode. DFT relaxations from its two sides gave the structures before and after it. Those could stop at 0.05 eV/Å, so either may be a shelf and no true minimum.", "top_above_the_reactants_eV": {"rev-vdW-DF2": 0.36, "r²SCAN+rVV10": 0.35, "optB88-vdW": 0.39, "RPBE": 0.33, "range": "0.06 eV, 17% of their mean size (0.04 eV without RPBE)"}, "top_above_the_free_molecule_eV": {"rev-vdW-DF2": -3.98, "r²SCAN+rVV10": -4.25, "optB88-vdW": -3.88, "RPBE": -2.01, "range": "2.24 eV, 63% of their mean size (0.37 eV without RPBE)", "signs": "agree"}, "reaction_energy_eV": {"rev-vdW-DF2": 0.02, "r²SCAN+rVV10": 0.07, "optB88-vdW": 0.02, "RPBE": -0.29, "range": "0.36 eV, of values near zero (0.05 eV without RPBE)", "signs": "differ, but only by RPBE's"}, "rates": {"about": "By transition-state theory, at kT/h over the highest in free energy of the top and the two sides, with no tunnelling, diffusion or count of equivalent paths. Where two fragments meet, a constant is per site, and is to be multiplied by both coverages. The adsorbate's atoms vibrate harmonically on a rigid slab, with imaginary modes and those under 50 cm⁻¹ raised to that, which understates the entropy of what is loosely bound.", "°C": [200, 300, 400], "forward": {"rev-vdW-DF2_zero_point_change_to_the_top_eV": -0.03, "rev-vdW-DF2_prefactor_over_the_top_at_300_°C_per_s": "1.2e+13", "log10_rate_constant_per_s": {"rev-vdW-DF2": [9.5, 10.1, 10.6], "r²SCAN+rVV10": [9.6, 10.3, 10.7], "optB88-vdW": [9.2, 9.9, 10.4], "RPBE": [9.8, 10.4, 10.8], "range": [0.6, 0.5, 0.4], "range_without_RPBE": [0.4, 0.4, 0.3]}}, "backward": {"rev-vdW-DF2_zero_point_change_to_the_top_eV": -0.02, "rev-vdW-DF2_prefactor_over_the_top_at_300_°C_per_s": "3.7e+12", "log10_rate_constant_per_s": {"rev-vdW-DF2": [9.1, 9.7, 10.2], "r²SCAN+rVV10": [9.8, 10.3, 10.7], "optB88-vdW": [8.8, 9.5, 10.0], "RPBE": [6.2, 7.3, 8.1], "range": [3.6, 3.0, 2.6], "range_without_RPBE": [1.0, 0.8, 0.7]}}, "from_the_gas": {"about": "Of an ideal gas that is trapped at every collision, and then either leaves or takes this step, on 15 sites a nm².", "collisions_per_site_and_s_at_10_Pa": [5200.0, 4700.0, 4300.0], "log10_chance_per_collision": {"rev-vdW-DF2": [0.0, 0.0, 0.0], "r²SCAN+rVV10": [0.0, 0.0, 0.0], "optB88-vdW": [0.0, 0.0, 0.0], "RPBE": [0.0, 0.0, 0.0], "range": [0.0, 0.0, 0.0], "range_without_RPBE": [0.0, 0.0, 0.0]}}}, "in_rev-vdW-DF2": {"apart": {"RuCl4*": "Ru to 2 Ru and 1 Si; Cl to 1 Ru (×4)", "RuCl3*": "Ru to 2 Ru and 2 Si; Cl to 1 Ru (×2)", "Cl*": "Cl to 2 Ru"}, "along_the_path": {"before": {"eV_against_the_top_on_the_structures_mesh": -0.18, "parting_Ru1–Cl2_Å": 2.48, "bonded": "Ru to 2 Ru and 2 Si; Cl to 1 Ru and 1 Si (×2); Cl to 1 Ru (×2)"}, "top": {"eV_against_the_top_on_the_structures_mesh": 0.0, "parting_Ru1–Cl2_Å": 2.83, "bonded": "Ru to 2 Ru and 2 Si; Cl to 1 Ru (×4)"}, "after": {"eV_against_the_top_on_the_structures_mesh": -0.43, "parting_Ru1–Cl2_Å": 3.91, "bonded": "Ru to 2 Ru and 2 Si; Cl to 1 Ru and 1 Si (×2); Cl to 1 Ru (×2)"}}, "at_the_top": {"bonds_to_the_slab_Å": {"Ru1–Si(s)": [2.36, 2.36], "Ru1–Ru(s)": [2.85, 2.85], "Cl2–Ru(s)": [2.5], "Cl3–Ru(s)": [2.5], "Cl4–Ru(s)": [2.49], "Cl5–Ru(s)": [2.49]}, "own_bonds_Å": {"Ru1–Cl2": 2.83, "Ru1–Cl3": 2.82, "Ru1–Cl4": 2.34, "Ru1–Cl5": 2.33}, "bader_charge_e": -1.63, "bader_charges_e": {"Ru1": 0.13, "Cl2": -0.46, "Cl3": -0.46, "Cl4": -0.42, "Cl5": -0.42}, "work_function_eV": {"clean": 5.14, "with_it": 5.65}, "d_band_centre_of_the_bonded_atoms_when_clean_eV": -1.33, "moment_of_the_cell_μB": 0.48, "largest_move_of_a_slab_atom_Å": 0.13, "wavenumbers_cm-1": "114i 59 64 77 89 103 133 159 164 182 186 207 210 273 315", "structure_Å": "Ru1 0.00 0.00 1.77; Cl2 -2.46 -1.30 2.27; Cl3 2.46 1.30 2.27; Cl4 1.39 -1.79 2.34; Cl5 -1.39 1.79 2.34; Si(s) -0.85 -1.23 -0.06; Si(s) 0.84 1.23 -0.06; Ru(s) -1.73 1.30 -0.08; Ru(s) 1.73 -1.30 -0.08; Ru(s) -3.38 -1.15 -0.05; Ru(s) 3.37 1.15 -0.05"}}, "notes": ["Past the top further bonds part, to give RuCl2* + 2 Cl*, so the path doesn't end at the equation's products, and any backward rate follows only from detailed balance."], "doubts": ["Some of these results are doubtful; see the notes after them."], "notes_on_the_results": {"doubts": ["Each method takes the free molecule at its own lowest spin, with 0 unpaired electrons in rev-vdW-DF2, but 4 in r²SCAN+rVV10. On the surface they all began from rev-vdW-DF2's spin, so one that favours another may bind it too weakly, by up to several tenths of an eV."]}, "run_times": ["a search for a fragment's poses with the learned potential PET-MAD (69 atoms): 687 s on 16 vCPUs (AMD EPYC).", "a search for a step's saddles with the learned potential PET-MAD (69 atoms): 426 s on 16 vCPUs (AMD EPYC).", "rev-vdW-DF2 search for a saddle and its ends in our DFT code, with the learned potential PET-MAD choosing the steps (69 atoms): 1,012 s on 16 vCPUs (AMD EPYC).", "rev-vdW-DF2 relaxation of a slab in our DFT code (64 atoms): 22 s on 16 vCPUs (AMD EPYC).", "rev-vdW-DF2 single point on a slab in our DFT code, with a search for lower electronic states, 3 runs (64 to 69 atoms): 13 to 261 s each on 16 vCPUs (AMD EPYC).", "r²SCAN+rVV10 single point on a slab in our DFT code, with a search for lower electronic states, 2 runs (64 to 69 atoms): 57 to 592 s each on 16 vCPUs (AMD EPYC).", "optB88-vdW single point on a slab in our DFT code, with a search for lower electronic states, 2 runs (64 to 69 atoms): 25 to 408 s each on 16 vCPUs (AMD EPYC).", "RPBE single point on a slab in our DFT code, with a search for lower electronic states, 2 runs (64 to 69 atoms): 15 to 171 s each on 16 vCPUs (AMD EPYC).", "searches for saddles and their ends with a learned potential, and not DFT (69 atoms): 16 s on one shared H100.", "rev-vdW-DF2 force constants of an adsorbate by finite differences in our DFT code (69 atoms): 617 s on 16 vCPUs (AMD EPYC)."]}